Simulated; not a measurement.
{"formula": "Sc2Mg3Al3", "space_group": "Pm", "property": "orbital make-up of the electronic states", "method": {"name": "r²SCAN, with Löwdin's projections of the states", "program": "our DFT code", "known_error": "In our tests on 61 crystals, our DFT code and VASP agreed within 0.05 eV on a centre and 1 point on a share nine times in ten, but another choice of orbitals often changes a share by 10 to 60% of itself, and typically moves a centre by 0.1 eV, or by 0.3 for an early metal's d and 0.7 for a metal's p."}, "notes": ["Our DFT code projects the states on free atoms' orbitals, made orthogonal by Löwdin's method, and our own script averages over energy, so counts and shares are approximate.", "A shell's centre is the mean energy of the middle 80% of its filled states, over all its element's atoms, and its marks are the means around their 10% and 90% points. Its count includes its share of the bonds, so a formally empty shell has one too.", "Energies are from the Fermi level, and states are counted down to −17 eV. A shell may have gaps between its marks, so its centre is a mean and needn't be a level. Weight in a distant band can pull a mark far out, and the centre too.", "Densities of states are of both spins, and are converged to about 5%, except beside narrow peaks and in dips. Those at the Fermi level are averaged over about 0.1 eV, so beside a steep edge they take in its tail.", "The rest of the states lies in shells that aren't named, such as most elements' outer s, or in no orbital, as between the atoms. Most metals' empty p shells aren't projected on, so their neighbours' counts and shares take in part of that weight.", "The d shell of Sc is wide enough to take in part of the neighbours' states, so its weight in the filled states and at the Fermi level can be too high."], "structure": {"cell": {"a": 5.978, "b": 4.84, "c": 6.096, "beta": 117.8}, "sites": [["Sc", "1a", 0, 0, 0], ["Sc", "1b", 0.3314, 0.5, 0.7031], ["Mg", "1a", 0.4964, 0, 0.5067], ["Mg", "1a", 0.9884, 0, 0.5032], ["Mg", "1b", 0.8267, 0.5, 0.1885], ["Al", "1a", 0.5028, 0, 0.0188], ["Al", "1b", 0.3341, 0.5, 0.2005], ["Al", "1b", 0.8199, 0.5, 0.6767]], "relaxed_in": "r²SCAN", "starting_structure": "a calculated one from the Open Quantum Materials Database"}, "values": {"filled_shells": {"Sc 3d": {"electrons_per_atom": 2.2, "centre_eV": -1.42, "lower_mark_eV": -4.0, "upper_mark_eV": -0.2}, "Al 3p": {"electrons_per_atom": 2.8, "centre_eV": -2.56, "lower_mark_eV": -5.7, "upper_mark_eV": -0.7}}, "states_at_the_fermi_level_per_eV_per_atom": 0.51, "mean_states_per_eV_per_atom_in_ranges_from_the_fermi_level": {"−1.5 to 0 eV": 0.53, "−0.3 to 0 eV": 0.51, "0 to 0.3 eV": 0.46, "0 to 1.5 eV": 0.54}, "shares_at_the_fermi_level_percent": {"Sc 3d": 46, "Al 3p": 28, "the rest": 26}, "states_at_the_fermi_level_per_eV_per_atom_of_its_element": {"Sc 3d": 0.95, "Al 3p": 0.39}}, "ground_state": {"method": "r²SCAN", "program": "our DFT code", "energy_above_hull_meV_per_atom": 77, "magnetic_order": "none"}, "notes_on_the_results": {"notes": ["Within 1.5 eV of the Fermi level the density of states, per eV and atom and averaged over about 0.1 eV, is highest (0.74) at +1.35 eV. Within 1.5 eV of the Fermi level it is lowest (0.40) at +0.50 eV."]}, "run_times": {"this_property": ["Our DFT code, r²SCAN single point with density of states (8 atoms, 392 k-points, 2,184-point k-mesh for the density of states): 30 s on 16 vCPUs (AMD EPYC)."]}}